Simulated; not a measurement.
{"formula": "KAg5S3", "space_group": "P-62c", "property": "point defect", "of": {"defect": "F on S's site", "site": ["S", "6h", 0.0895, 0.8728, 0.25]}, "method": {"name": "HSE06 supercell at one k-point, with the atoms held where r²SCAN left them after a search in PBEsol, and corrected for its size", "program": "VASP 6.6.1, with our DFT code for the band gap and the permittivities, and pydefect 0.10.1 for the correction"}, "notes": ["Only the nearest neighbours are listed, so longer bonds may be left out.", "A shallow level's depth isn't the hybrid's own, since the model takes its mass and permittivity from the study in r²SCAN.", "The remaining notes are on the crystal's structure and ground state.", "r²SCAN puts Cu's and Ag's filled d levels too high, so such a compound's gap is typically 0.6 to 1.1 eV too narrow, and can close."], "values": {"host_band_gap_eV": 1.21, "stable_charges": [1, 0], "transition_levels": [{"charges": "+1/0", "above_valence_band_eV": 1.18, "below_conduction_band_eV": 0.03, "kind": "shallow donor"}]}, "structure": {"cell": {"a": 13.358, "c": 7.929}, "sites": [["K", "2a", 0, 0, 0], ["K", "4f", "1/3", "2/3", 0.0006], ["Ag", "6g", 0.475, 0, 0], ["Ag", "6h", 0.3085, 0.0036, 0.25], ["Ag", "6h", 0.3574, 0.3579, 0.25], ["Ag", "12i", 0.1541, 0.8208, 0.0004], ["S", "6h", 0.0895, 0.8728, 0.25], ["S", "6h", 0.1167, 0.5397, 0.25], ["S", "6h", 0.449, 0.2239, 0.25]], "relaxed_in": "r²SCAN", "starting_structure": "a measured one from the Crystallography Open Database"}, "ground_state": {"method": "r²SCAN", "program": "our DFT code", "energy_above_hull_meV_per_atom": 0, "magnetic_order": "none"}, "notes_on_the_results": {"notes": ["Charges from +1 to −1 were calculated, in a supercell of 108 atoms whose images lie 13.4 Å apart. There, at one mean-value k-point, away from Γ, VASP relaxed 14 defect structures with PBEsol, and then, with r²SCAN, the best at each charge that the defect held. A relaxation stops, often at its first step in the second functional, once it is predicted to gain under 4 meV more in the first or 8 meV in the second, and that gain is counted. One that runs out of steps may have up to 50 meV left. The size correction (after Kumagai and Oba) uses a static permittivity of 8.8 to 10.4 by axis. Of three sites it is on the one that is lowest at a charge of +1, by 0.06 and 0.11 eV in PBEsol. Its other charges were started only there, and on another site its levels may differ.", "VASP then ran HSE06 on three of the defect's structures and on the perfect cell, with the atoms held. Those are the states that were stable in r²SCAN or might become so, and the hybrid hasn't tested any other charge. The valence-band top is the perfect cell's highest level, moved by r²SCAN's step from its k-point to the true top, and the gap of 1.2 eV is HSE06's by our DFT code.", "As the Fermi level rises through the gap, the defect's charge goes from +1 to 0. (+1/0) is shallow: no deeper state of its electron was found, and a hydrogen-like model with a calculated band mass of 0.18 free-electron masses binds it by roughly 0.026 eV. No negative state was found to be stable in the gap (though the crossing (+1/−1) lies only 0.15 eV inside the conduction band).", "Counting from the valence-band top, the study from r²SCAN's energies, in the same gap, has (+1/0) shallow, about 0.026 eV from the conduction-band bottom by a hydrogen-like model.", "At a charge of +1, it has 2 Ag at 2.23 Å and 2 K at 2.88 Å, where S had 4 Ag at 2.40 to 2.69 Å and 2 K at 3.21 Å (of which 2 Ag are now 3.28 to 3.46 Å away), and one Ag atom has moved 0.9 Å away from the defect's site."], "on_the_method": {"known_error": "Twenty donors' levels were 0.13 eV from measured ones on average, but the eight deeper than 0.1 eV were 0.3 off and the worst 1.2."}}, "run_times": {"this_property": ["Our DFT code, r²SCAN single point (54 atoms, 12 k-points): 67 s on 4 vCPUs (Intel Xeon).", "Our DFT code, HSE06 single point, 2 runs (54 atoms, 12 k-points): 7.3 to 8.2 min each on 32 vCPUs (Intel Xeon).", "Our DFT code, r²SCAN single point with band energies (54 atoms, 36 k-points, bands at 4 k-points): 53 s on 16 vCPUs (Intel Xeon).", "Our DFT code, r²SCAN DFPT Γ-point phonons, permittivity and Born charges with their ground state (54 atoms, 36 k-points, 96-point k-mesh for the density and further k-points of its own for the field's response): 31 min on 16 vCPUs (Intel Xeon).", "pydefect, finite-size charge corrections, 15 runs: 1 to 5 s each on 4 vCPUs, summing to 47 s.", "Its runs, timed or not, include those on the perfect crystal, and the semilocal search for the defect's structures."]}}